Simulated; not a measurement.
{"formula": "Fr2PdPo2", "space_group": "Immm", "property": "refractive index and optical absorption", "method": {"name": "r²SCAN+rVV10 by independent particles, moved to HSE06's gap, without excitons, local fields, phonons or spin–orbit coupling", "program": "dft", "known_error": "In our test on PbTe, whose gap spin–orbit coupling nearly closes, this method falsely made it a solar cell of 28% efficiency."}, "notes": ["If p, d or f levels of Po form a band edge, spin–orbit coupling mixes them, which can brighten a weak or forbidden transition, though not one that parity forbids, and can shrink the spread between polarisations.", "The onsets share the error of HSE06's gap. In our tests on nine compounds of Pd, Pt or Ir without moments, none an oxide, fluoride or chloride, HSE06 missed the measured gap by 0.3 eV on average, either way.", "Coordinates of k are in the reciprocal axes of the conventional cell.", "The remaining notes are on the crystal's structure and ground state.", "Nearly all the compounds of Fr and Po from which the hull is built are copies of like elements' compounds, so a missing competing phase is likelier than usual.", "The ground state's two gaps alone don't show whether spin–orbit coupling has inverted the bands.", "Without spin–orbit coupling, the gap in r²SCAN+rVV10 of a compound of Pb, Bi or Po can be far wider than the real one, as it is in PbTe and Bi₂Te₃.", "With spin–orbit coupling a gap in r²SCAN+rVV10 is usually too narrow, unless the bands are inverted, so it needn't be nearer the real one than the gap without."], "caution": "Some of these results are doubtful; see the notes after them.", "structure": {"cell": {"a": 4.183, "b": 8.573, "c": 11.635}, "sites": [["Fr", "4i", 0, 0, 0.3001], ["Pd", "2b", 0, 0.5, 0.5], ["Po", "4g", 0, 0.2093, 0]], "relaxed_in": "r²SCAN+rVV10", "starting_structure": "a guess, made by putting other elements into another crystal's structure, with its cell estimated from like compounds, by learned potentials and a fit to DFT's volumes"}, "values": {"refractive_index_at_long_wavelengths": 2.85, "electronic_permittivity": 8.31, "refractive_index_at_589_nm": 2.86, "refractive_index_at_589_nm_by_polarisation": {"along a": 2.72, "along b": 3.42, "along c": 2.45}, "birefringence_at_long_wavelengths": 1.036, "birefringence_at_589_nm": 0.975, "abbe_number": null, "onset_of_direct_absorption_at_1_per_μm_eV": 1.61, "onset_above_band_gap_eV": 0.8, "onset_of_direct_absorption_at_10_per_μm_eV": 1.79, "direct_absorption_at_589_nm_per_μm": 37, "efficiency_of_an_ideal_solar_cell_0.5_μm_thick_by_direct_absorption_percent": 11.8}, "ground_state": {"method": "r²SCAN+rVV10", "program": "dft", "energy_above_hull_meV_per_atom": 0, "magnetic_order": "none"}, "notes_on_the_results": {"notes": ["Spin–orbit coupling takes much of HSE06's least direct gap, so this spectrum, which lacks it, may be far from the real one.", "Every transition is moved up by 0.33 eV, which makes the least direct gap 1.53 eV, as in HSE06. The band gap in HSE06 is 0.80 eV, and without phonons nothing is absorbed between the two.", "The transition across r²SCAN+rVV10's least direct gap, at a point near k = (0.24, 0.41, 0.02), is weak: its Kane energy 2|p|²/m is 0.02 eV, as a mean over polarisations (0.00 along a, 0.00 along b and 0.06 along c). The first transition at that point whose mean Kane energy is 1 eV or more lies 0.41 eV higher.", "Some polarisation reaches 1 per μm at 1.58 eV, and at 1.71 eV all of them do, a spread of 0.13 eV. By axis, it is first reached at 1.71 eV along a, 1.58 eV along b and 1.67 eV along c.", "Up to 9 eV, the mean ε₂, smoothed by 0.1 eV, has peaks of 15 at 1.9 eV and 7.4 at 4.2 eV.", "Light of 589 nm lies above the direct gap, so the index there is the real part of a complex one, which we haven't tested and which can change fast with the wavelength. The mean index doesn't rise from 656 nm to 486, where it is 4.17 and 2.44, so it has no Abbe number.", "The mean indices, the absorption, its onsets and the efficiency are from n and k averaged over the three principal polarisations, whose permittivities are the eigenvalues of the complex tensor. The electronic permittivity is the mean of those eigenvalues in the static limit, and so needn't be the mean index squared. At 589 nm the three polarisations have indices of 2.45, 2.72 and 3.42, and coefficients 4πk/λ of 4.4, 84 and 23 per μm. Where the polarisations differ much, a real film or powder can be far from their mean, depending on its grains' size and orientation. Strong transitions at lower photon energies push at least one polarisation's ε₁ near or below zero there. Local fields and those transitions' lifetimes would move and weaken that resonance, so the values at this wavelength are only rough.", "Sunlight (AM1.5G) offers 54.2 mA/cm² above the band gap of 0.80 eV, of which a film 500 nm thick on a mirror, with no reflection at its front, absorbs 25.5 by direct transitions. With only the radiative loss of a perfect absorber with that gap, a film's efficiency would be 11.8%. With so indirect a gap a real film also absorbs with a phonon's help, as silicon does, and could be far more efficient.", "Spin–orbit coupling, which is left out, narrows the least direct gap by 0.65 eV, and may move the onsets by as much. A solar cell's efficiency could be far from this one."]}, "run_times": {"this_property": ["HSE06 single point with band energies (5 atoms, 135 k-points, bands at 10 k-points): 19 s on 32 vCPUs (AMD EPYC).", "r²SCAN+rVV10 single point with independent-particle optics, 2 runs (5 atoms, 144 k-points): 64 s (1 k-point for the optics, 15 empty bands) and 4.2 min (41 empty bands, k·p interpolation between the k-points) on 4 vCPUs (Intel Xeon).", "Together these used 31 vCPU-minutes."]}}